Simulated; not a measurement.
{"material": "amorphous Ge₂₃Ga₁₇Se₆₀", "nominal_atomic_percent": {"Ga": 17.0, "Ge": 23.0, "Se": 60.0}, "how_its_cells_were_made": "A learned potential (a NEP) cooled 6 melts of about 100 atoms (starting temperature 1200 K) at 0.7 K/ps, under 0.3 GPa, and another, PET-MAD, annealed them. VASP, in r²SCAN+rVV10 without spin, then relaxed each glass's atoms and volume at 0 K. The melts were cooled under a load, which was chosen to bring six trial glasses near their measured densities. So fast a quench leaves more disorder than a real glass has, and the composition may really crystallise or unmix.", "cell": "Number 5 of 6. One cell's values scatter about the glass's.", "atoms_in_the_cell": {"Ga": 16, "Ge": 22, "Se": 58}, "structure": {"method": "A learned potential's quench, last relaxed in r²SCAN+rVV10 by our DFT code.", "cubic_cell_side_angstrom": 13.816, "positions_angstrom": {"Ga": [[8.16, 10.42, 2.06], [5.14, 1.65, 2.27], [2.32, 11.36, 6.37], [8.01, 6.75, 1.5], [13.51, 9.9, 7.44], [1.95, 4.25, 11.66], [4.63, 12.0, 11.35], [7.54, 12.34, 9.91], [5.06, 6.24, 9.12], [5.83, 7.58, 6.34], [3.76, 1.01, 6.07], [5.45, 11.82, 0.92], [12.77, 13.81, 3.31], [4.41, 8.22, 2.46], [8.07, 13.29, 12.74], [2.54, 7.56, 6.14]], "Ge": [[4.54, 4.75, 0.42], [10.94, 9.01, 0.4], [9.85, 2.64, 10.8], [13.28, 3.91, 2.54], [13.59, 11.68, 0.46], [10.72, 1.91, 4.34], [10.2, 9.1, 7.59], [0.83, 6.86, 0.97], [3.54, 12.5, 3.6], [0.69, 12.83, 9.83], [2.35, 3.88, 7.66], [13.22, 9.32, 11.14], [8.09, 7.16, 8.6], [12.99, 3.17, 9.21], [9.62, 0.93, 7.45], [7.81, 3.37, 0.2], [2.13, 10.71, 13.48], [9.52, 4.64, 8.32], [10.1, 8.25, 3.99], [5.5, 12.31, 7.65], [1.25, 6.76, 9.36], [0.35, 1.89, 0.19]], "Se": [[12.82, 3.86, 0.18], [3.94, 13.7, 1.07], [6.56, 7.25, 10.58], [0.22, 11.89, 2.82], [6.5, 5.46, 7.32], [4.64, 11.02, 5.87], [2.84, 6.0, 13.07], [3.95, 8.14, 8.0], [10.68, 0.62, 2.38], [1.1, 2.02, 8.42], [2.36, 12.63, 11.7], [8.52, 8.86, 0.24], [7.69, 12.74, 1.26], [12.43, 0.82, 5.54], [11.77, 3.98, 7.44], [11.57, 11.08, 6.92], [9.63, 10.56, 3.9], [0.99, 5.77, 6.97], [11.17, 11.31, 0.45], [8.72, 2.21, 5.57], [8.25, 2.34, 9.09], [7.9, 12.68, 7.53], [2.19, 2.08, 12.5], [12.63, 11.52, 10.79], [0.71, 1.81, 2.61], [9.32, 1.71, 13.0], [5.19, 10.33, 12.94], [9.33, 5.14, 0.37], [11.91, 1.48, 10.45], [5.9, 3.64, 12.63], [7.39, 2.49, 2.29], [10.01, 4.94, 10.78], [12.94, 0.03, 13.31], [11.36, 4.18, 3.87], [1.57, 8.85, 11.86], [6.19, 0.13, 11.32], [3.69, 3.58, 2.23], [9.29, 11.84, 11.35], [11.6, 7.92, 12.22], [5.78, 10.23, 2.81], [5.66, 6.9, 0.79], [1.82, 13.5, 5.37], [3.6, 3.37, 5.78], [1.07, 9.37, 5.41], [11.68, 7.67, 2.22], [4.32, 0.39, 8.31], [8.13, 6.92, 3.83], [13.68, 5.01, 10.7], [3.65, 4.3, 9.7], [2.2, 8.76, 1.87], [7.54, 9.1, 6.95], [5.36, 0.34, 4.36], [4.3, 6.9, 4.55], [11.09, 7.43, 5.96], [1.64, 10.87, 8.6], [12.93, 8.07, 9.0], [5.64, 10.77, 9.49], [0.95, 5.63, 3.1]]}}, "density": {"method": "The volume that VASP's r²SCAN+rVV10 gave after the learned potential's quench.", "known_error": "It was about 4% under the measured density in 32 chalcogenide glasses and films.", "g_per_cm3": 4.59}, "thermal_conductivity": {"method": "Calculated by the harmonic theory of Allen and Feldman, in r²SCAN+rVV10 without spin, by our plane-wave PAW DFT code. That relaxed the cell's atoms again at its volume, to 0.003 eV/Å, and found its force constants by perturbation theory, at 420 eV and Γ. They were interpolated to 4×4×4 wavevectors, with the long-ranged forces of the Born charges. A mode's diffusivity sums its couplings to the others by the heat flux, and we gave that sum's delta function a Gaussian's standard deviation of 0.46 meV, which is four spacings of the lower half of the modes. The modes have Bose–Einstein statistics, and the structure is frozen at every temperature. Anharmonicity, the long free paths of sound waves, any electrons' heat and a film's interfaces are left out.", "known_error": "It usually reads low, and it failed its check on changes. For about 35 chalcogenide glasses and films at room temperature, it gave a median of about 0.75 of the measured value, and 0.6 to 1.15 for eight in ten. Most bulk selenides read about 0.7, as did Ge₂Sb₂Te₅, the best-measured film, while one laboratory's films and two Te-rich glasses mostly read high. It followed the changes among bulk Ge–Ga–Se glasses, but among like tellurides it did worse than assuming none. Other temperatures are unchecked, and many such glasses soften or crystallise below 600 K.", "at_300_k_w_per_m_k": 0.191, "along_x_y_and_z_at_300_k_w_per_m_k": [0.192, 0.173, 0.209], "by_temperature_w_per_m_k": {"100 K": 0.165, "150 K": 0.179, "200 K": 0.186, "250 K": 0.189, "300 K": 0.191, "400 K": 0.193, "500 K": 0.194, "600 K": 0.195}}, "dielectric_response": {"method": "Perturbation theory in r²SCAN+rVV10 by our DFT code, on one shifted k-point, with the ions' part from the harmonic modes at Γ. One soft mode can dominate that part in a cell.", "known_error": "These weren't checked against measurements, and defect levels in a quenched cell's gap can inflate them. In 99 chalcogenide cells the electronic constant was a median 6% above that of a method in VASP, and the static one 9%.", "electronic_dielectric_constant": 7.27, "static_dielectric_constant": 11.6, "mean_born_charges_e": {"Ga": 2.49, "Ge": 2.42, "Se": -1.6}}, "run_times": ["r²SCAN+rVV10 relaxation, perturbation theory with a field and Allen–Feldman sums in our DFT code (96 atoms): 3,227 s on 16 vCPUs (AMD EPYC)."]}